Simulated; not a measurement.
{"formula": "Sc4P3Se", "space_group": "Cmmm", "property": "phonon-limited electrical resistivity", "method": {"name": "Harmonic phonons and their coupling to the electrons by linear response in r²SCAN, without spin–orbit coupling, and then the Boltzmann equation, whose result our own script scales to the converged plasma energy", "program": "dft", "known_error": "In our tests it gave 0.35 to 1.6 times the measured resistivities of 37 compounds, and typically 0.85 times."}, "notes": ["The mesh of phonons stands for a supercell 11 Å wide. The electrons' smearing of 0.4 eV, with which the phonons were calculated, can hide a weak charge-density wave. For the sums over the Fermi surface, the phonons and their coupling were interpolated onto a much denser mesh.", "The resistivity that is given without an axis is the inverse of the conductivity's mean over directions, the mean free path is a mean too, and the plasma energy a root mean square.", "In our tests on 20 superconductors, λ in r²SCAN was typically 1.5 times the value inferred from experiment."], "caution": "Some of these results are doubtful; see the notes after them.", "structure": {"cell": {"a": 7.578, "b": 10.694, "c": 3.778}, "sites": [["Sc", "4g", 0.2624, 0, 0], ["Sc", "4j", 0, 0.2554, 0.5], ["P", "2c", 0.5, 0, 0.5], ["P", "4e", 0.25, 0.25, 0], ["Se", "2d", 0, 0, 0.5]], "relaxed_in": "r²SCAN", "starting_structure": "a calculated one from the Alexandria database"}, "values": {"resistivity_300K_microohm_cm": 15, "resistivity_by_axis_300K_microohm_cm": {"a": 15, "b": 15, "c": 14}, "resistivity_rise_300K_percent_per_K": 0.41, "resistivity_77K_microohm_cm": 1.2, "resistivity_of_8nm_wire_along_best_of_three_axes_300K_microohm_cm": 30, "current_weighted_mean_free_path_300K_nm": 15, "drude_lifetime_300K_fs": 21, "electronic_thermal_conductivity_by_wiedemann_franz_300K_W_per_m_K": 50, "plasma_energy_eV": 4.0, "plasma_energy_by_axis_eV": {"a": 3.9, "b": 4.0, "c": 4.1}, "root_mean_square_fermi_speed_1e6_m_per_s": 0.71, "states_of_both_spins_at_fermi_level_per_eV_per_atom": 0.23, "electron_phonon_coupling_lambda": 0.18, "transport_electron_phonon_coupling": 0.22, "phonon_energy_below_which_half_of_the_transport_coupling_lies_meV": 28, "phonon_energy_below_which_half_of_the_resistivity_at_77K_lies_meV": 22}, "ground_state": {"method": "r²SCAN", "program": "dft", "energy_above_hull_meV_per_atom": 8, "magnetic_order": "none"}, "notes_on_the_results": {"notes": ["In μΩ cm, the resistivity is 1207 times the transport coupling, λ_tr, over the square of the plasma energy in eV, times 0.89 for how fully 300 K excites the phonons, and times 0.98 for the rest: the current favours the states that scatter least, and the bands change within kT of the Fermi level. The rise with temperature and the value at 77 K are by Ziman's formula, which at 77 K lay 10 to 80% above the full Boltzmann equation in our tests.", "The wire is a square one along b, the best of three directions at right angles, whose walls scatter every electron diffusely. Wires in other directions may differ: in our two tests on cubic metals, they gave up to 7% more in NiAl, and about twice as much in ReO₃.", "The mean free path isn't scaled to the converged plasma energy, and its convergence with the mesh for the Fermi surface wasn't checked. With an eighth of the points on the mesh for the Fermi surface, the resistivity comes out within 1%, and the wire's differs by 1%. The full mesh's density of states is within 3% of the converged one. The phonons' own mesh wasn't refined. At q = (0, 0, 0.5), q = (0, 1, 0.5) and q = (0.5, 0.5, 0.5) in the reciprocal axes of the cell that is given, where a distortion would double the primitive cell, the phonons are merely interpolated, so an instability there could be missed."]}, "run_times": {"this_property": ["r²SCAN single point (8 atoms, 54 k-points): 3 s on 4 vCPUs (AMD EPYC 9R45).", "r²SCAN single point (8 atoms, 600 k-points): 6 s on 16 vCPUs (AMD EPYC).", "r²SCAN relaxation (8 atoms, 250 k-points, 2 steps): 8 s on 4 vCPUs (AMD EPYC 9R45).", "r²SCAN DFPT electron–phonon coupling with its ground state, Boltzmann resistivity and Eliashberg equations (8 atoms, 324 k-points, 12-point q-mesh, 6,144-point fine k- and q-mesh): 56 min on 60 vCPUs (AMD EPYC).", "Together these used 56 vCPU-hours."]}}